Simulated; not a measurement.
{"formula": "Mg14MnFeO16", "space_group": "Pmmm", "property": "relaxed structure and formation energy", "method": {"name": "r²SCAN+U (U = 1.7 eV on Mn and 2.5 eV on Fe)", "program": "dft", "known_error": "On oxides and halides with a U in our tests, it missed measured formation enthalpies by 0.03 eV per atom and volumes by 1% on average. Its competing phases and elements may have used any of our builds. Put on one zero, their energies agreed within 0.13 meV per atom in nine of ten, but about one magnetic run in fifty ended in another state."}, "notes": ["A learned potential took the relaxation's first steps, and DFT finished it. No distortion of lower symmetry was looked for, except any that an order of spins or orbitals brings, so the crystal may be unstable against one.", "The hull is built from a list of measured and predicted phases of these elements, in the same method. Most of those were relaxed by a learned potential and then loosely by DFT, which in a few left the potential's cell as it was.", "The energies of the metals with a U, and of O₂, F₂ and Cl₂, each have a shift that is fitted to measured formation enthalpies.", "A label such as Mg1 counts that element's sites, in the structure's order.", "The formation energy is relative to hcp Mg, Mn's fitted energy, Fe's fitted energy and O₂'s fitted energy.", "The relaxed crystal is itself among the listed phases, one from the Materials Project.", "In our tests on oxides, the gap in r²SCAN with a U missed measured ones by 0.5 eV on average, and was about as often too wide as too narrow.", "r²SCAN+U can choose the wrong magnetic order, or give one to a crystal that really has none."], "caution": "Some of these results are doubtful; see the notes after them.", "structure": {"cell": {"a": 4.243, "b": 8.442, "c": 8.485}, "sites": [["Mg", "1a", 0, 0, 0], ["Mg", "1e", 0, 0.5, 0], ["Mg", "2o", 0.5, 0.2507, 0], ["Mg", "2p", 0.5, 0.2521, 0.5], ["Mg", "2s", 0.5, 0, 0.2476], ["Mg", "2t", 0.5, 0.5, 0.2501], ["Mg", "4u", 0, 0.2513, 0.2473], ["Mn", "1c", 0, 0, 0.5], ["Fe", "1g", 0, 0.5, 0.5], ["O", "1b", 0.5, 0, 0], ["O", "1d", 0.5, 0, 0.5], ["O", "1f", 0.5, 0.5, 0], ["O", "1h", 0.5, 0.5, 0.5], ["O", "2m", 0, 0.2497, 0], ["O", "2n", 0, 0.2558, 0.5], ["O", "2q", 0, 0, 0.2427], ["O", "2r", 0, 0.5, 0.2415], ["O", "4v", 0.5, 0.2496, 0.251]], "relaxed_in": "r²SCAN+U (U = 1.7 eV on Mn and 2.5 eV on Fe)", "before_relaxation": {"source": "a calculated one from the Materials Project", "space_group": "Pmmm", "cell": {"a": 4.303, "b": 8.539, "c": 8.584}, "sites": [["Mg", "1a", 0, 0, 0], ["Mg", "1e", 0, 0.5, 0], ["Mg", "2o", 0.5, 0.2507, 0], ["Mg", "2p", 0.5, 0.252, 0.5], ["Mg", "2s", 0.5, 0, 0.2477], ["Mg", "2t", 0.5, 0.5, 0.2504], ["Mg", "4u", 0, 0.2513, 0.2477], ["Mn", "1c", 0, 0, 0.5], ["Fe", "1g", 0, 0.5, 0.5], ["O", "1b", 0.5, 0, 0], ["O", "1d", 0.5, 0, 0.5], ["O", "1f", 0.5, 0.5, 0], ["O", "1h", 0.5, 0.5, 0.5], ["O", "2m", 0, 0.2498, 0], ["O", "2n", 0, 0.2559, 0.5], ["O", "2q", 0, 0, 0.243], ["O", "2r", 0, 0.5, 0.2421], ["O", "4v", 0.5, 0.2494, 0.2511]]}}, "values": {"formation_energy_eV_per_atom": -2.869, "energy_above_hull_meV_per_atom": 13, "band_gap_eV": 3.07, "density_g_per_cm3": 3.86, "volume_Å3_per_atom": 9.5, "magnetic_order": "antiferromagnetic", "kind_of_order_is_decided_in_this_method": true, "net_moment_μB_per_formula_unit": 0.0, "dimensions_of_bonding": 3, "is_polar": false, "nearest_neighbours_Å": {"Mg–O": 2.05, "Fe–O": 2.06, "Mn–O": 2.12}, "neighbours": {"Mg1, Mg2, Mg4, Mg5, Mg6 and Mg7": "6 O at 2.05 to 2.14 Å [MgO₆ octahedron]", "Mg3": "6 O (1 at 2.10, 3 at 2.12 and 2 at 2.13 Å) [MgO₆ octahedron]", "Mn": "6 O (2 at 2.12, 2 at 2.16 and 2 at 2.18 Å) [MnO₆ octahedron]", "Fe": "6 O (2 at 2.06, 2 at 2.12 and 2 at 2.19 Å) [FeO₆ octahedron]", "O1, O3, O5 and O9": "6 Mg at 2.10 to 2.13 Å", "O2": "2 Mn at 2.12 Å and 4 Mg (2 at 2.13 and 2 at 2.14 Å)", "O4": "4 Mg (2 at 2.09 and 2 at 2.12 Å) and 2 Fe at 2.12 Å", "O6": "1 Fe at 2.06 Å, 4 Mg (2 at 2.12 and 2 at 2.14 Å) and 1 Mn at 2.16 Å", "O7": "5 Mg (1 at 2.06 and 4 at 2.12 Å) and 1 Mn at 2.18 Å", "O8": "5 Mg (1 at 2.05, 2 at 2.10 and 2 at 2.12 Å) and 1 Fe at 2.19 Å"}, "shortest_distances_of_other_pairs_Å": {"Mg–Mg": 2.97, "Mg–Fe": 2.98, "Mg–Mn": 3.01}, "lowest_mixture_of_other_formulas": [{"formula": "MgO", "space_group": "Fm-3m", "share_of_atoms": 0.875, "formation_energy_eV_per_atom": -3.047, "structure_is_from": "the Materials Project"}, {"formula": "MnFe2O4", "space_group": "Fd-3m", "share_of_atoms": 0.073, "formation_energy_eV_per_atom": -1.826}, {"formula": "MnO", "space_group": "Fm-3m", "share_of_atoms": 0.042, "formation_energy_eV_per_atom": -1.97, "structure_is_from": "the Materials Project"}, {"formula": "Fe", "share_of_atoms": 0.01}], "energy_above_that_mixture_meV_per_atom": 13}, "notes_on_the_results": {"notes": ["Through its 6 O, each Mg shares edges with 8 to 12 Mg, 0 to 2 Mn and 0 to 2 Fe, and corners with 4 to 6 Mg (Mg–O–Mg 176 to 180°), 0 to 2 Mn and 0 to 2 Fe. Through its 6 O, Mn shares edges with 12 Mg, and corners with 2 Mg, 2 Mn (Mn–O–Mn 180°) and 2 Fe. Through its 6 O, Fe shares edges with 12 Mg, and corners with 2 Mg, 2 Mn and 2 Fe (Fe–O–Fe 180°).", "Another structure of this formula, one from the Materials Project in space group P4/mmm, lies 1 meV per atom above the crystal, which counts as a tie, and has nearly the same volume.", "The lowest calculated mixture of competing phases rests on the fitted energy of Fe, with which that metal's compounds are usually off by 0.1 eV for each of its atoms, and seldom by over 0.3. Alloys and other metal-rich compounds of Fe are left out in r²SCAN+U, and one of them might lower the mixture.", "Occupations of the d shells' natural orbitals, out of 1 for each spin, with U = 2.5 eV on Fe and 1.7 eV on Mn: Mn, majority 1.00 × 3, 0.99 × 2 and minority 0.12, 0.11, 0.04 × 3; Fe, majority 1.00 × 4, 0.99 and minority 0.99, 0.16, 0.10, 0.05, 0.04.", "The electrons with a U may settle in several states, and this is the lowest that a search found in this cell.", "Whether the band gap is direct is left open, since the calculated cell, of 64 atoms, is nearly 32 copies of a smaller one, whose bands it folds together."]}, "run_times": {"relaxation_and_ground_state": ["The learned potential PET-OMat, first guess at the structure, which DFT may not use (32 atoms): 10 s on 4 vCPUs (AMD EPYC).", "r²SCAN+U single point, 5 runs (32 atoms, 32 k-points, spin-polarised): from 24 s to 33 s (both of those: light settings) on 4 vCPUs (AMD EPYC), summing to 2.4 min.", "r²SCAN+U single point, 16 runs (spin-polarised): from 10 s (32 atoms, 54 k-points, light settings) to 33 s (128 atoms, 8 k-points, light settings) on 16 vCPUs (AMD EPYC), summing to 4.6 min.", "r²SCAN+U search for the lowest filling of the orbitals, 2 runs (spin-polarised, light settings): 39 s (64 atoms, 4 k-points) and 6.4 min (32 atoms, 8 k-points) on 4 vCPUs (AMD EPYC).", "r²SCAN+U relaxation (32 atoms, 32 k-points, spin-polarised, 5 steps): 18 s on 16 vCPUs (AMD EPYC).", "r²SCAN+U single point with band energies, 2 runs (64 atoms, 72 k-points, spin-polarised): 36 s (bands at 8 k-points) and 68 s (bands at 43 k-points) on 16 vCPUs (AMD EPYC).", "Together these used 2.4 vCPU-hours."]}}